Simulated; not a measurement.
{"formula": "Fe2GeS4", "space_group": "Pnma", "property": "band gap", "method": {"name": "HSE06, without phonons or spin–orbit coupling", "program": "dft", "known_error": "In our tests on 44 magnetic insulators of 3d metals, HSE06 missed the measured gap, mostly an edge of absorption, by 0.7 eV on average, and was usually too wide."}, "notes": ["HSE06 can open a false gap in a magnetic chalcogenide, pnictide or intermetallic compound of V, Cr, Fe, Co or Ni that is really a metal, or make a real gap far too wide: in one of our tests three times the measured one.", "The remaining notes are on the crystal's structure and ground state.", "A real form can lie above another if it is made at high pressure or temperature. DFT can also misrank two forms, as r²SCAN puts rutile above anatase, and hcp Co above bcc.", "r²SCAN's large moments can open a gap in a chalcogenide or pnictide of Fe, Co or Ni that is really a metal, as FeSe is, though a real gap may also be over twice as wide.", "r²SCAN can choose the wrong magnetic order, or give one to a crystal that really has none."], "caution": "The crystal's structure or ground state is in some doubt; see the notes after the results.", "structure": {"cell": {"a": 12.36, "b": 7.164, "c": 5.915}, "sites": [["Fe", "4a", 0, 0, 0], ["Fe", "4c", 0.2274, 0.25, 0.4912], ["Ge", "4c", 0.4119, 0.25, 0.9199], ["S", "4c", 0.0756, 0.25, 0.7444], ["S", "4c", 0.4072, 0.25, 0.2948], ["S", "8d", 0.1664, 0.5061, 0.2498]], "relaxed_in": "r²SCAN", "starting_structure": "a measured one from the Crystallography Open Database"}, "values": {"band_gap_eV": 2.09, "gap_type": "direct", "valence_top_at": "Γ", "conduction_bottom_at": "Γ", "least_direct_gap_eV": 2.09}, "measured": ["Measured: band gap 1.36 eV (direct)."], "ground_state": {"method": "r²SCAN", "program": "dft", "energy_above_hull_meV_per_atom": 42, "band_gap_eV": 0.33, "magnetic_order": "antiferromagnetic"}, "notes_on_the_results": {"notes": ["The remaining notes are on the crystal's structure and ground state.", "The crystal lies 42 meV per atom above another structure of this formula, one from our own calculations in space group P-42m."]}, "run_times": {"this_property": ["HSE06 single point with band energies (28 atoms, 18 k-points, bands at 9 k-points, spin-polarised): 3.3 min on 16 vCPUs (AMD EPYC)."]}}